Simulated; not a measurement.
{"formula": "BaAg6Bi2", "space_group": "P4/mmm", "property": "orbital make-up of the electronic states", "method": {"name": "r²SCAN+rVV10, with Löwdin's projections of the states", "program": "our DFT code", "known_error": "In our tests on 61 crystals, our DFT code and VASP agreed within 0.05 eV on a centre and 1 point on a share nine times in ten, but another choice of orbitals often changes a share by 10 to 60% of itself, and typically moves a centre by 0.1 eV, or by 0.3 for an early metal's d and 0.7 for a metal's p."}, "notes": ["Our DFT code projects the states on free atoms' orbitals, made orthogonal by Löwdin's method, and our own script averages over energy, so counts and shares are approximate.", "A shell's centre is the mean energy of the middle 80% of its filled states, over all its element's atoms, and its marks are the means around their 10% and 90% points. Its count includes its share of the bonds, so a formally empty shell has one too.", "Energies are from the Fermi level, and states are counted down to −12 eV, or −17 for Ba 5p, Bi 6s and Bi 6p. A shell may have gaps between its marks, so its centre is a mean and needn't be a level. Weight in a distant band can pull a mark far out, and the centre too.", "Densities of states are of both spins, and are converged to about 5%, except beside narrow peaks and in dips. Those at the Fermi level are averaged over about 0.1 eV, so beside a steep edge they take in its tail.", "The rest of the states lies in shells that aren't named, such as most elements' outer s, or in no orbital, as between the atoms. Most metals' empty p shells aren't projected on, so their neighbours' counts and shares take in part of that weight.", "The empty d shell of Ba is projected on for the shares, and not for the counts.", "The d shell of Ba is wide enough to take in part of the neighbours' states, so its weight at the Fermi level can be too high.", "These states are calculated without spin–orbit coupling, which would split Ba 5p and Bi 6p."], "structure": {"cell": {"a": 4.712, "c": 9.734}, "sites": [["Ba", "1a", 0, 0, 0], ["Ag", "1b", 0, 0, 0.5], ["Ag", "1d", 0.5, 0.5, 0.5], ["Ag", "4i", 0, 0.5, 0.3403], ["Bi", "2h", 0.5, 0.5, 0.1687]], "relaxed_in": "r²SCAN+rVV10", "starting_structure": "a calculated one from the Alexandria database"}, "values": {"filled_shells": {"Ba 5p": {"electrons_per_atom": 6.0, "centre_eV": -14.19, "lower_mark_eV": -14.4, "upper_mark_eV": -13.9}, "Ag 4d": {"electrons_per_atom": 9.9, "centre_eV": -4.75, "lower_mark_eV": -5.9, "upper_mark_eV": -3.5}, "Bi 6s": {"electrons_per_atom": 1.8, "centre_eV": -11.03, "lower_mark_eV": -11.7, "upper_mark_eV": -6.3}, "Bi 6p": {"electrons_per_atom": 4.1, "centre_eV": -2.51, "lower_mark_eV": -5.5, "upper_mark_eV": -0.6}}, "states_at_the_fermi_level_per_eV_per_atom": 0.32, "mean_states_per_eV_per_atom_in_ranges_from_the_fermi_level": {"−1.5 to 0 eV": 0.37, "−0.3 to 0 eV": 0.28, "0 to 0.3 eV": 0.27, "0 to 1.5 eV": 0.27}, "shares_at_the_fermi_level_percent": {"Bi 6p": 45, "Ag 4d": 11, "Ba 5d": 11, "Bi 6s": 2, "the rest": 31}, "states_at_the_fermi_level_per_eV_per_atom_of_its_element": {"Ba 5d": 0.31, "Ag 4d": 0.053, "Bi 6s": 0.028, "Bi 6p": 0.64}}, "ground_state": {"method": "r²SCAN+rVV10", "program": "our DFT code", "energy_above_hull_meV_per_atom": 66, "magnetic_order": "none"}, "notes_on_the_results": {"notes": ["Within 1.5 eV of the Fermi level the density of states, per eV and atom and averaged over about 0.1 eV, is highest (0.54) at −1.25 eV. Within 1.5 eV of the Fermi level it is lowest (0.21) at +1.30 eV."]}, "run_times": {"this_property": ["Our DFT code, r²SCAN+rVV10 single point with density of states, 2 runs (9 atoms, 256 k-points, 1,372-point k-mesh for the density of states): 23 to 24 s each on 16 vCPUs (AMD EPYC).", "Of these, the runs added for the analysis of the shells (methods run: r²SCAN+rVV10) used 6.4 vCPU-minutes.", "Of these, the runs added for the analysis of the Fermi level (methods run: r²SCAN+rVV10) used 6.1 vCPU-minutes.", "A calculation may also rest on runs that weren't added for it."]}}